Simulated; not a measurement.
{"formula": "NaLiSO4", "space_group": "P31c", "property": "infrared spectrum", "method": {"name": "r²SCAN, from the harmonic vibrations at Γ and the Born charges", "program": "dft", "known_error": "In our tests of r²SCAN on 200 measured infrared and Raman lines of 41 crystals, half of the frequencies were within 1.6% and nine in ten within 7%, soft ones worst, but no intensity was compared with a measurement."}, "notes": ["By symmetry, the optical modes are 20A1 + 41E, seen in both Raman and infrared spectra; and 21A2, seen in neither.", "Only a few kinds of bond are examined in naming a mode's motion, so it may also stretch others.", "The lines are at their harmonic, transverse frequencies. Stability away from Γ wasn't calculated. Intensities are areas, averaged over directions and for a mole of the formula as it's written. A relative one has the largest as 100, and is null where symmetry forbids the line. Brackets give the direction of the field that is absorbed. Only the main shares of the kinetic energy are given.", "The remaining notes are on the crystal's structure and ground state.", "The gap in r²SCAN is typically 20 to 30% too narrow, by our tests."], "values": {"infrared_active_lines": 61, "strongest_line_cm-1": 1113, "its_intensity_km_per_mol": 982, "total_intensity_km_per_mol": 3261, "highest_polar_longitudinal_frequency_cm-1": 1217, "lines": [{"frequency_cm-1": 67, "symmetry": "A2", "relative_intensity": null, "raman_active": false, "kinetic_energy": "O 89%", "motion": "turns SO₄ groups"}, {"frequency_cm-1": 75, "symmetry": "E (⊥ c)", "relative_intensity": 0, "raman_active": true, "kinetic_energy": "O 64%, Na 28%", "motion": "turns SO₄ groups"}, {"frequency_cm-1": 79, "symmetry": "A1 (∥ c)", "relative_intensity": 1, "raman_active": true, "kinetic_energy": "O 88%", "motion": "turns SO₄ groups"}, {"frequency_cm-1": 87, "symmetry": "E (⊥ c)", "relative_intensity": 0, "raman_active": true, "kinetic_energy": "O 63%, S 22%", "motion": "shifts SO₄ groups"}, {"frequency_cm-1": 95, "symmetry": "A2", "relative_intensity": null, "raman_active": false, "kinetic_energy": "O 76%, Na 15%", "motion": "turns SO₄ groups"}, {"frequency_cm-1": 103, "symmetry": "A1 (∥ c)", "relative_intensity": 2, "raman_active": true, "kinetic_energy": "O 80%, Na 16%", "motion": "turns SO₄ groups"}, {"frequency_cm-1": 105, "symmetry": "E (⊥ c)", "relative_intensity": 0, "raman_active": true, "kinetic_energy": "O 65%, Na 25%"}, {"frequency_cm-1": 109, "symmetry": "A1 (∥ c)", "relative_intensity": 0, "raman_active": true, "kinetic_energy": "O 48%, Na 27%, S 21%", "motion": "shifts SO₄ groups"}, {"frequency_cm-1": 113, "symmetry": "E (⊥ c)", "relative_intensity": 0, "raman_active": true, "kinetic_energy": "O 55%, Na 32%"}, {"frequency_cm-1": 121, "symmetry": "A2", "relative_intensity": null, "raman_active": false, "kinetic_energy": "Na 80%, O 17%"}, {"frequency_cm-1": 121, "symmetry": "E (⊥ c)", "relative_intensity": 3, "raman_active": true, "kinetic_energy": "O 57%, Na 26%"}, {"frequency_cm-1": 123, "symmetry": "A1 (∥ c)", "relative_intensity": 0, "raman_active": true, "kinetic_energy": "Na 59%, O 31%"}, {"frequency_cm-1": 127, "symmetry": "E (⊥ c)", "relative_intensity": 0, "raman_active": true, "kinetic_energy": "O 57%, Na 23%, S 18%"}, {"frequency_cm-1": 132, "symmetry": "E (⊥ c)", "relative_intensity": 0, "raman_active": true, "kinetic_energy": "O 56%, Na 26%, S 16%"}, {"frequency_cm-1": 143, "symmetry": "A2", "relative_intensity": null, "raman_active": false, "kinetic_energy": "O 61%, Na 23%"}, {"frequency_cm-1": 145, "symmetry": "E (⊥ c)", "relative_intensity": 0, "raman_active": true, "kinetic_energy": "Na 44%, O 44%"}, {"frequency_cm-1": 151, "symmetry": "E (⊥ c)", "relative_intensity": 1, "raman_active": true, "kinetic_energy": "O 42%, Na 41%"}, {"frequency_cm-1": 157, "symmetry": "E (⊥ c)", "relative_intensity": 2, "raman_active": true, "kinetic_energy": "O 52%, Na 32%"}, {"frequency_cm-1": 158, "symmetry": "A2", "relative_intensity": null, "raman_active": false, "kinetic_energy": "O 73%, S 17%", "motion": "shifts SO₄ groups"}, {"frequency_cm-1": 158, "symmetry": "A1 (∥ c)", "relative_intensity": 0, "raman_active": true, "kinetic_energy": "Na 42%, O 37%, S 21%"}, {"frequency_cm-1": 163, "symmetry": "E (⊥ c)", "relative_intensity": 0, "raman_active": true, "kinetic_energy": "O 62%, S 18%"}, {"frequency_cm-1": 169, "symmetry": "A2", "relative_intensity": null, "raman_active": false, "kinetic_energy": "O 59%, S 28%", "motion": "shifts SO₄ groups"}, {"frequency_cm-1": 174, "symmetry": "E (⊥ c)", "relative_intensity": 2, "raman_active": true, "kinetic_energy": "Na 45%, O 44%"}, {"frequency_cm-1": 186, "symmetry": "E (⊥ c)", "relative_intensity": 0, "raman_active": true, "kinetic_energy": "O 52%, Na 40%"}, {"frequency_cm-1": 188, "symmetry": "A1 (∥ c)", "relative_intensity": 0, "raman_active": true, "kinetic_energy": "O 84%", "motion": "turns SO₄ groups"}, {"frequency_cm-1": 198, "symmetry": "E (⊥ c)", "relative_intensity": 2, "raman_active": true, "kinetic_energy": "O 49%, Na 45%"}, {"frequency_cm-1": 204, "symmetry": "E (⊥ c)", "relative_intensity": 1, "raman_active": true, "kinetic_energy": "Na 82%"}, {"frequency_cm-1": 207, "symmetry": "A2", "relative_intensity": null, "raman_active": false, "kinetic_energy": "O 80%", "motion": "turns SO₄ groups"}, {"frequency_cm-1": 213, "symmetry": "A1 (∥ c)", "relative_intensity": 5, "raman_active": true, "kinetic_energy": "Na 55%, O 35%"}, {"frequency_cm-1": 222, "symmetry": "E (⊥ c)", "relative_intensity": 0, "raman_active": true, "kinetic_energy": "O 87%", "motion": "turns SO₄ groups"}, {"frequency_cm-1": 231, "symmetry": "A2", "relative_intensity": null, "raman_active": false, "kinetic_energy": "Na 69%, O 21%"}, {"frequency_cm-1": 237, "symmetry": "E (⊥ c)", "relative_intensity": 2, "raman_active": true, "kinetic_energy": "Na 61%, O 35%"}, {"frequency_cm-1": 248, "symmetry": "A1 (∥ c)", "relative_intensity": 3, "raman_active": true, "kinetic_energy": "Na 65%, O 29%"}, {"frequency_cm-1": 249, "symmetry": "A2", "relative_intensity": null, "raman_active": false, "kinetic_energy": "Na 82%"}, {"frequency_cm-1": 308, "symmetry": "E (⊥ c)", "relative_intensity": 3, "raman_active": true, "kinetic_energy": "Li 90%"}, {"frequency_cm-1": 333, "symmetry": "E (⊥ c)", "relative_intensity": 3, "raman_active": true, "kinetic_energy": "Li 81%, O 16%"}, {"frequency_cm-1": 335, "symmetry": "A1 (∥ c)", "relative_intensity": 6, "raman_active": true, "kinetic_energy": "Li 82%"}, {"frequency_cm-1": 344, "symmetry": "A2", "relative_intensity": null, "raman_active": false, "kinetic_energy": "Li 90%"}, {"frequency_cm-1": 393, "symmetry": "E (⊥ c)", "relative_intensity": 0, "raman_active": true, "kinetic_energy": "Li 68%, O 31%"}, {"frequency_cm-1": 409, "symmetry": "E (⊥ c)", "relative_intensity": 26, "raman_active": true, "kinetic_energy": "Li 70%, O 29%"}, {"frequency_cm-1": 414, "symmetry": "E (⊥ c)", "relative_intensity": 2, "raman_active": true, "kinetic_energy": "Li 51%, O 48%"}, {"frequency_cm-1": 415, "symmetry": "E (⊥ c)", "relative_intensity": 0, "raman_active": true, "kinetic_energy": "Li 52%, O 47%"}, {"frequency_cm-1": 420, "symmetry": "A1 (∥ c)", "relative_intensity": 10, "raman_active": true, "kinetic_energy": "Li 85%"}, {"frequency_cm-1": 441, "symmetry": "A2", "relative_intensity": null, "raman_active": false, "kinetic_energy": "Li 84%"}, {"frequency_cm-1": 467, "symmetry": "E (⊥ c)", "relative_intensity": 0, "raman_active": true, "kinetic_energy": "O 96%", "motion": "bends SO₄ groups"}, {"frequency_cm-1": 477, "symmetry": "E (⊥ c)", "relative_intensity": 3, "raman_active": true, "kinetic_energy": "O 88%", "motion": "bends SO₄ groups"}, {"frequency_cm-1": 478, "symmetry": "A2", "relative_intensity": null, "raman_active": false, "kinetic_energy": "Li 88%"}, {"frequency_cm-1": 478, "symmetry": "E (⊥ c)", "relative_intensity": 0, "raman_active": true, "kinetic_energy": "O 81%, Li 18%", "motion": "bends SO₄ groups"}, {"frequency_cm-1": 481, "symmetry": "E (⊥ c)", "relative_intensity": 2, "raman_active": true, "kinetic_energy": "O 89%", "motion": "bends SO₄ groups"}, {"frequency_cm-1": 487, "symmetry": "A1 (∥ c)", "relative_intensity": 0, "raman_active": true, "kinetic_energy": "Li 93%"}, {"frequency_cm-1": 495, "symmetry": "E (⊥ c)", "relative_intensity": 0, "raman_active": true, "kinetic_energy": "O 67%, Li 32%", "motion": "bends SO₄ groups"}, {"frequency_cm-1": 501, "symmetry": "E (⊥ c)", "relative_intensity": 7, "raman_active": true, "kinetic_energy": "O 68%, Li 30%", "motion": "bends SO₄ groups"}, {"frequency_cm-1": 614, "symmetry": "E (⊥ c)", "relative_intensity": 2, "raman_active": true, "kinetic_energy": "O 76%, S 23%", "motion": "bends SO₄ groups"}, {"frequency_cm-1": 616, "symmetry": "E (⊥ c)", "relative_intensity": 10, "raman_active": true, "kinetic_energy": "O 77%, S 22%", "motion": "bends SO₄ groups"}, {"frequency_cm-1": 620, "symmetry": "E (⊥ c)", "relative_intensity": 0, "raman_active": true, "kinetic_energy": "O 78%, S 20%", "motion": "bends SO₄ groups"}, {"frequency_cm-1": 625, "symmetry": "E (⊥ c)", "relative_intensity": 0, "raman_active": true, "kinetic_energy": "O 76%, S 19%", "motion": "bends SO₄ groups"}, {"frequency_cm-1": 627, "symmetry": "A1 (∥ c)", "relative_intensity": 6, "raman_active": true, "kinetic_energy": "O 76%, S 24%", "motion": "bends SO₄ groups"}, {"frequency_cm-1": 629, "symmetry": "A2", "relative_intensity": null, "raman_active": false, "kinetic_energy": "O 77%, S 21%", "motion": "bends SO₄ groups"}, {"frequency_cm-1": 636, "symmetry": "E (⊥ c)", "relative_intensity": 0, "raman_active": true, "kinetic_energy": "O 72%, S 20%", "motion": "bends SO₄ groups"}, {"frequency_cm-1": 639, "symmetry": "E (⊥ c)", "relative_intensity": 0, "raman_active": true, "kinetic_energy": "O 73%, S 19%", "motion": "bends SO₄ groups"}, {"frequency_cm-1": 644, "symmetry": "A2", "relative_intensity": null, "raman_active": false, "kinetic_energy": "O 77%, S 17%", "motion": "bends SO₄ groups"}, {"frequency_cm-1": 646, "symmetry": "A1 (∥ c)", "relative_intensity": 3, "raman_active": true, "kinetic_energy": "O 73%, S 19%", "motion": "bends SO₄ groups"}, {"frequency_cm-1": 656, "symmetry": "A1 (∥ c)", "relative_intensity": 2, "raman_active": true, "kinetic_energy": "O 75%, S 19%", "motion": "bends SO₄ groups"}, {"frequency_cm-1": 676, "symmetry": "A2", "relative_intensity": null, "raman_active": false, "kinetic_energy": "O 75%", "motion": "bends SO₄ groups"}, {"frequency_cm-1": 957, "symmetry": "A1 (∥ c)", "relative_intensity": 4, "raman_active": true, "kinetic_energy": "O 92%", "motion": "stretches S–O"}, {"frequency_cm-1": 969, "symmetry": "A2", "relative_intensity": null, "raman_active": false, "kinetic_energy": "O 97%", "motion": "stretches S–O symmetrically"}, {"frequency_cm-1": 989, "symmetry": "A2", "relative_intensity": null, "raman_active": false, "kinetic_energy": "O 99%", "motion": "stretches S–O symmetrically"}, {"frequency_cm-1": 989, "symmetry": "A1 (∥ c)", "relative_intensity": 0, "raman_active": true, "kinetic_energy": "O 99%", "motion": "stretches S–O symmetrically"}, {"frequency_cm-1": 1022, "symmetry": "A1 (∥ c)", "relative_intensity": 0, "raman_active": true, "kinetic_energy": "O 99%", "motion": "stretches S–O symmetrically"}, {"frequency_cm-1": 1022, "symmetry": "A2", "relative_intensity": null, "raman_active": false, "kinetic_energy": "O 99%", "motion": "stretches S–O symmetrically"}, {"frequency_cm-1": 1058, "symmetry": "A1 (∥ c)", "relative_intensity": 26, "raman_active": true, "kinetic_energy": "O 61%, S 38%", "motion": "stretches S–O antisymmetrically"}, {"frequency_cm-1": 1099, "symmetry": "A2", "relative_intensity": null, "raman_active": false, "kinetic_energy": "O 55%, S 44%", "motion": "stretches S–O antisymmetrically"}, {"frequency_cm-1": 1113, "symmetry": "E (⊥ c)", "relative_intensity": 100, "raman_active": true, "kinetic_energy": "O 56%, S 44%", "motion": "stretches S–O antisymmetrically"}, {"frequency_cm-1": 1118, "symmetry": "E (⊥ c)", "relative_intensity": 6, "raman_active": true, "kinetic_energy": "O 56%, S 44%", "motion": "stretches S–O antisymmetrically"}, {"frequency_cm-1": 1135, "symmetry": "E (⊥ c)", "relative_intensity": 4, "raman_active": true, "kinetic_energy": "O 55%, S 45%", "motion": "stretches S–O antisymmetrically"}, {"frequency_cm-1": 1138, "symmetry": "A2", "relative_intensity": null, "raman_active": false, "kinetic_energy": "O 56%, S 44%", "motion": "stretches S–O antisymmetrically"}, {"frequency_cm-1": 1142, "symmetry": "A1 (∥ c)", "relative_intensity": 42, "raman_active": true, "kinetic_energy": "O 55%, S 45%", "motion": "stretches S–O antisymmetrically"}, {"frequency_cm-1": 1142, "symmetry": "E (⊥ c)", "relative_intensity": 13, "raman_active": true, "kinetic_energy": "O 55%, S 45%", "motion": "stretches S–O antisymmetrically"}, {"frequency_cm-1": 1155, "symmetry": "E (⊥ c)", "relative_intensity": 16, "raman_active": true, "kinetic_energy": "O 56%, S 44%", "motion": "stretches S–O antisymmetrically"}, {"frequency_cm-1": 1170, "symmetry": "A1 (∥ c)", "relative_intensity": 0, "raman_active": true, "kinetic_energy": "O 57%, S 43%", "motion": "stretches S–O antisymmetrically"}, {"frequency_cm-1": 1175, "symmetry": "E (⊥ c)", "relative_intensity": 4, "raman_active": true, "kinetic_energy": "O 55%, S 45%", "motion": "stretches S–O antisymmetrically"}, {"frequency_cm-1": 1219, "symmetry": "A2", "relative_intensity": null, "raman_active": false, "kinetic_energy": "O 55%, S 44%", "motion": "stretches S–O antisymmetrically"}]}, "structure": {"cell": {"a": 7.597, "c": 9.835}, "sites": [["Na", "6c", 0.0263, 0.4813, 0], ["Li", "6c", 0.037, 0.791, 0.2287], ["S", "2a", 0, 0, 0.4885], ["S", "2b", "1/3", "2/3", 0.2947], ["S", "2b", "1/3", "2/3", 0.7261], ["O", "2a", 0, 0, 0.3351], ["O", "2b", "1/3", "2/3", 0.1448], ["O", "2b", "1/3", "2/3", 0.8762], ["O", "6c", 0.0983, 0.2119, 0.0383], ["O", "6c", 0.1593, 0.6831, 0.6748], ["O", "6c", 0.2293, 0.7742, 0.347]], "relaxed_in": "r²SCAN", "starting_structure": "a measured one from the Crystallography Open Database"}, "ground_state": {"method": "r²SCAN", "program": "dft", "energy_above_hull_meV_per_atom": 0, "magnetic_order": "none"}, "notes_on_the_results": {"notes": ["The Born charges, as means over directions and each element's atoms, are 1.12 for Na, 1.08 for Li, 3.31 for S and −1.38 for O. A line's dipole needn't follow from the mean Born charges, since their principal values run from −2.40 to −0.94 for O."]}, "run_times": {"this_property": ["r²SCAN DFPT Γ-point phonons, permittivity and Born charges with their ground state (42 atoms, 3×3×3 k-mesh, further k-points of its own for the field's response): 3.3 min on 16 vCPUs (Intel Xeon)."]}}